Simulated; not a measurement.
{"formula": "LiNbO3", "space_group": "R3c", "property": "point defect", "of": {"defect": "P on Nb's site"}, "method": {"name": "HSE06 supercell at one k-point, with the atoms relaxed from where r²SCAN left them after a search in PBEsol, and corrected for its size, with r²SCAN's changes of energy in a larger supercell of 190 atoms", "program": "VASP 6.6.1, with our DFT code for the band gap and the permittivities, and pydefect 0.10.1 for the correction", "known_error": "This sort of defect wasn't checked systematically, but donors' levels deeper than 0.1 eV were 0.3 eV from measured ones on average, and anion vacancies' 0.5 eV; those tests had no larger supercell and no relaxation in the hybrid. This method failed a later check on impurities of many sorts, though it would have passed without the cases in Ge. It missed 11 of 52 measured levels, and we allowed at most a fifth. With each missed one put at a band edge, it was off by 17% of the gap on average, and a guess of mid-gap by 24%. That leaves out 54 more, which it hadn't settled or hadn't been run for. Of the 33 in hosts other than Ge it missed 2, and was off by 9%, against that guess's 24%."}, "notes": ["Charges from +4 to −2 were calculated, in a supercell of 80 atoms whose images lie 10.3 Å apart. There, at one mean-value k-point, away from Γ, VASP relaxed 44 defect structures with PBEsol, and then, with r²SCAN, the best at each charge that the defect held. A relaxation stops, often at its first step in the second functional, once it is predicted to gain under 4 meV more in the first or 8 meV in the second, and that gain is counted. One that runs out of steps may have up to 50 meV left. The size correction (after Kumagai and Oba) uses a static permittivity of 24 to 39 by axis.", "An electron that might trap itself beside it wasn't sought. This P has no valence electron left to give once the defect's charge is 0, so at +2 and +4 the further holes are on the host's atoms. Only the nearest neighbours are listed, so longer bonds may be left out.", "The remaining notes are on the crystal's structure and ground state.", "In a wide-gap oxide of Ti, V, Nb, Ta, Mo or W, the gap in r²SCAN is typically 0 to 15% below the measured edge of absorption, by our tests."], "caution": "Some of these results are doubtful; see the notes after them.", "values": {"host_band_gap_eV": 5.12, "stable_charges": null, "transition_levels": [{"charges": "+4/+2", "above_valence_band_eV": 1.5, "below_conduction_band_eV": 3.63}, {"charges": "+2/0", "above_valence_band_eV": 1.9, "below_conduction_band_eV": 3.22}, {"charges": "0/-2", "above_valence_band_eV": null, "below_conduction_band_eV": null}]}, "structure": {"cell": {"a": 5.137, "c": 13.885}, "sites": [["Li", "6a", 0, 0, 0], ["Nb", "6a", 0, 0, 0.2178], ["O", "18b", 0.0448, 0.3436, 0.2808]], "relaxed_in": "r²SCAN", "starting_structure": "a measured one from the Crystallography Open Database"}, "ground_state": {"method": "r²SCAN", "program": "our DFT code", "energy_above_hull_meV_per_atom": 0, "magnetic_order": "none"}, "notes_on_the_results": {"notes": ["VASP then relaxed the perfect cell and seven of the defect's structures in HSE06, on the same lattice. The perfect cell's atoms moved by up to 0.03 Å, which gained 0.18 eV, and the defect's structures were given the same moves beforehand. The valence-band top is the perfect cell's highest level, moved by r²SCAN's step from its k-point to the true top. The gap of 5.12 eV is HSE06's by our DFT code on r²SCAN's structure, plus the 0.09 eV by which relaxing widened it at the cell's k-point.", "The study in r²SCAN has these doubts. At a charge of −2, but for the move of the conduction-band bottom to HSE06's, electrons are bound hardly more deeply than in the perfect crystal, if at all, and may lie on the host. So that charge isn't counted. Whether a charge more negative than 0 is stable isn't known, since that turns on an energy that this method can't give. The hybrid started only from its structures, so a level beside a charge of −2 isn't settled here either.", "With r²SCAN, VASP also relaxed the states that are stable or nearly so in a larger supercell, of 190 atoms whose images lie 13.7 Å apart, and corrected them likewise. That changed their energies by +0.04 eV at +4, +0.02 eV at +3, 0.00 eV at +2, −0.03 eV at +1, −0.04 eV at 0, −0.07 eV at −1 and −0.05 eV at −2. HSE06 wasn't run in that cell, and its energies at those charges are given the same changes.", "As the Fermi level rises through the gap, the defect's charge seems to go from +4 to +2, then 0, then −2. (+4/+2) lies 1.50 eV above the valence-band top and 3.63 eV below the conduction-band bottom. It takes more than one electron at once (negative U), and there the charge +3 lies 0.22 eV higher. (+2/0) lies 1.90 eV above the valence-band top and 3.22 eV below the conduction-band bottom. It takes more than one electron at once (negative U), and there the charge +1 lies 0.44 eV higher. (0/−2) isn't settled, and came out 4.54 eV above the valence-band top and 0.58 eV below the conduction-band bottom. It takes more than one electron at once (negative U), and there the charge −1 lies 0.12 eV higher.", "Counting from the valence-band top, the study from r²SCAN's energies, in HSE06's gap of 5.03 eV on r²SCAN's structure, has (+4/+2) at 1.34 eV; (+2/0) at 1.76 eV; (0/−2) at 4.47 eV. Not all of that study's levels are settled.", "At a charge of 0, it has 4 O at 1.53 to 1.63 Å, where Nb had 6 O at 1.86 to 2.14 Å (of which 2 O are now 2.74 to 2.81 Å away), and lies 0.5 Å off the site. At a charge of −2, it has 3 O at 1.64 Å, where Nb had 6 O at 1.86 to 2.14 Å (of which 3 O are now 2.65 Å away), and lies 0.3 Å off the site. At a charge of +2, it has 4 O at 1.51 to 1.62 Å, where Nb had 6 O at 1.86 to 2.14 Å (of which 2 O are now 2.40 to 2.89 Å away), and lies 0.7 Å off the site, and one O atom has moved 1.4 Å towards the defect's site, and two O have formed a bond of 1.46 Å. At a charge of +4, it has 4 O at 1.51 to 1.62 Å, where Nb had 6 O at 1.86 to 2.14 Å (of which 2 O are now 2.52 to 2.77 Å away), and lies 1.1 Å off the site, and one O atom has moved 1.7 Å off its site, and two O have formed a bond of 1.42 Å.", "The defect's own relaxation in HSE06 gained 0.04 eV at +4, 0.05 eV at +3, 0.06 eV at +2, 0.06 eV at +1, 0.05 eV at 0, 0.05 eV at −1 and 0.05 eV at −2.", "The following capture's numbers are only for information, and aren't settled, since one of its two states isn't counted as stable. At a charge of +2 the defect can capture an electron from the conduction-band bottom, which frees 2.78 eV. The atoms then move, by 3.2 amu^½ Å in mass-weighted distance, and give 2.17 eV to phonons, so the emission peaks at 0.61 eV. Of that relaxation, 0.22 eV is the correction for the cell's size, mostly for the ions' polarisation beyond it. The motion and its forces are only those within the cell. By the forces that set off that motion, the phonons' mean energy is 28 meV, and so the Huang–Rhys factor is 78. That makes the band 0.58 eV wide at half its height in the cold, and 0.82 eV at 300 K. The two states' parabolas cross 0.04 eV up, which is the classical barrier to capture without light. Any error in HSE06's gap passes into these energies. This capture is at the level (+2/+1), 2.34 eV above the valence-band top and 2.78 eV below the conduction-band bottom. That isn't among the levels above, since the state at a charge of +1 misses being stable by 0.44 eV where it comes nearest. In that state, with one unpaired electron and 63% of the atoms' spin on one O, it has 4 O at 1.54 to 1.59 Å, where Nb had 6 O at 1.86 to 2.14 Å (of which 2 O are now 2.62 to 2.85 Å away), and lies 0.6 Å off the site, and one O atom has moved 1.0 Å towards the defect's site.", "In the study in r²SCAN, but for the move of the valence-band top to HSE06's, the last hole at a charge of +4 is bound hardly more deeply, if at all, than one that traps itself in the perfect crystal, which gains 0.73 eV with its self-interaction avoided. So it may belong or pass to the host, and that charge may not be stable. In such a compound of Nb, HSE06's gap may be too wide as well as too narrow, and the levels' depths err with it.", "This defect has no settled list of stable charges in HSE06 or DD-RSH-CAM, so the functionals aren't compared on those, or on whether it has donor or acceptor levels. Of the levels that can be compared, (+4/+2) differs most: r²SCAN, HSE06 and DD-RSH-CAM put it 27%, 29% and 37% of the way up their gaps, and differ by 10% of the gap. Levels that aren't settled in HSE06 or DD-RSH-CAM are left out of this comparison, and the functionals may differ more on those. These results aren't independent: each hybrid starts from r²SCAN's structures and spins and tries no other charge, and r²SCAN takes HSE06's band edges."]}, "run_times": {"this_property": ["Our DFT code, r²SCAN single point (10 atoms, 108 k-points): 6 s on 4 vCPUs (AMD EPYC).", "Our DFT code, HSE06 single point with band energies (10 atoms, 4×4×4 k-mesh, bands at 5 k-points): 23 s on 16 vCPUs (AMD EPYC).", "Our DFT code, r²SCAN single point with band energies (10 atoms, 6×6×6 k-mesh, bands at 4 k-points): 8 s on 4 vCPUs (AMD EPYC).", "Our DFT code, r²SCAN DFPT Γ-point phonons, permittivity and Born charges with their ground state (10 atoms, 108 k-points, further k-points of its own for the field's response): 26 s on 4 vCPUs (AMD EPYC 9R45).", "pydefect, finite-size charge corrections, 60 runs: 2 to 4 s each on 4 vCPUs, summing to 2.5 min.", "Its runs, timed or not, include those on the perfect crystal, and the semilocal search for the defect's structures."]}}